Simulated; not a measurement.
{"formula": "Co8O2(AsO6)(AsO4)2", "space_group": "C2/m", "property": "refractive index and optical absorption", "method": {"name": "r²SCAN+U by independent particles, moved to HSE06's gap, without excitons, local fields, phonons or spin–orbit coupling", "program": "dft", "known_error": "Our tests don't cover a spectrum that fails its checks."}, "notes": ["HSE06 can hold up moments and open a false gap in a compound that is really a metal, as many with one d electron or a mixed valence are.", "The remaining notes are on the crystal's structure and ground state.", "In our tests on oxides, the gap in r²SCAN with a U missed measured ones by 0.5 eV on average, and was about as often too wide as too narrow.", "r²SCAN+U can choose the wrong magnetic order, or give one to a crystal that really has none."], "caution": "Some of these results are doubtful; see the notes after them.", "structure": {"cell": {"a": 10.475, "b": 6.066, "c": 9.877, "beta": 111.35}, "sites": [["Co", "4e", 0.25, 0.25, 0], ["Co", "4i", 0.2518, 0, 0.2666], ["Co", "8j", 0.006, 0.2616, 0.2552], ["As", "2a", 0, 0, 0], ["As", "4i", 0.1887, 0, 0.5779], ["O", "4i", 0.1086, 0, 0.8887], ["O", "4i", 0.1251, 0, 0.3901], ["O", "4i", 0.3618, 0, 0.6287], ["O", "4i", 0.3681, 0, 0.1391], ["O", "8j", 0.1128, 0.2071, 0.1198], ["O", "8j", 0.1322, 0.2306, 0.6333]], "relaxed_in": "r²SCAN+U (U = 2.3 eV on Co)", "starting_structure": "a calculated one from the Materials Project"}, "values": {"refractive_index_at_589_nm": null, "onset_of_direct_absorption_at_1_per_μm_eV": null}, "ground_state": {"method": "r²SCAN+U", "program": "dft", "energy_above_hull_meV_per_atom": 48, "magnetic_order": "antiferromagnetic", "kind_of_order_is_decided_in_this_method": false}, "notes_on_the_results": {"notes": ["The unshifted direct gap is under 0.15 eV. The dipoles grow as one over that gap, and a shift doesn't shrink them, so the absorption near the edge can be far too high. So none of the figures in these notes is given as a value.", "Optical spectrum by independent particles, in the DFT code with r²SCAN+U, without excitons, local fields, phonons or spin–orbit coupling. Every transition is moved up by 0.33 eV, which makes the least direct gap 0.38 eV, as in HSE06. That is also its band gap.", "The transition across r²SCAN+U's least direct gap is weak: its Kane energy 2|p|²/m is 0.06 eV, as a mean over polarisations. No transition at that point up to 3.0 eV higher has a mean Kane energy of 1 eV.", "Averaged over polarisations, absorption reaches 1 per μm (10⁴ cm⁻¹) at 0.38 eV, which is at the band gap of 0.38 eV, and 10 per μm at 0.51 eV. At 589 nm (2.10 eV) it is 0.54 per μm.", "Some polarisation reaches 1 per μm at 0.38 eV, and at 0.53 eV all of them do, a spread of 0.15 eV. The first polarisation lies along b and the last at 39° from c, 90° apart.", "Up to 7 eV, the mean ε₂, smoothed by 0.1 eV, has peaks of 13 at 0.5 eV, 0.65 at 2.3 eV and 3.5 at 5.8 eV.", "With the ions held, the mean permittivity is 11.88 in the static limit, for a long-wave index of 3.45 and a birefringence of 0.912. At 589 nm the mean refractive index is 1.92 (1.71 at 45° from a, 1.96 at 23° from c and 2.07 along b), with a birefringence of 0.361. That photon's energy lies above the direct gap, so the index there is the real part of a complex one, and can change fast with the wavelength. The mean index rises by 0.2643 from 656 to 486 nm, for an Abbe number of 3.5, which doesn't count, since the crystal absorbs at or near those wavelengths.", "Sunlight (AM1.5G) offers 67.1 mA/cm² above the band gap of 0.38 eV, of which a film 500 nm thick on a mirror, with no reflection at its front, absorbs 62.9. With only the radiative loss of a perfect absorber with that gap, the film's efficiency would be 8.2%.", "The shift exceeds the gap that it corrects, so the strength of the absorption near the edge is uncertain. In a magnet one shift for all transitions is crude, and those within an ion's own shell, which colour many such crystals, are missing.", "The remaining notes are on the crystal's structure and ground state.", "The magnetic order is undecided, since the lowest states are too close to rank with confidence."]}, "run_times": {"this_property": ["HSE06 single point with band energies, 3 runs (54 atoms, 15 k-points, bands at 7 k-points, spin-polarised): 1.8 to 2.0 min each on 32 vCPUs (AMD EPYC), summing to 5.7 min.", "PBEsol+U single point, 2 runs (54 atoms, 9 k-points, spin-polarised): 26 to 35 s each on 4 vCPUs (AMD EPYC).", "PBEsol+U search for the lowest filling of the orbitals (54 atoms, 9 k-points, spin-polarised, light settings): 2.8 min on 16 vCPUs (AMD EPYC).", "r²SCAN+U single point with independent-particle optics (54 atoms, 192 k-points, 494 bands, k·p interpolation between the k-points, spin-polarised): 15 min on 16 vCPUs (AMD EPYC).", "r²SCAN+U single point with independent-particle optics (54 atoms, 192 k-points, 1 k-point for the optics, 140 empty bands, spin-polarised): 34 min on 16 vCPUs (AMD EPYC).", "Together these used 17 vCPU-hours."]}}